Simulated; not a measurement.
{"formula": "Y7In", "space_group": "Fm-3m", "property": "orbital make-up of the electronic states", "method": {"name": "r²SCAN, with Löwdin's projections of the states", "program": "our DFT code", "known_error": "In our tests on 61 crystals, our DFT code and VASP agreed within 0.05 eV on a centre and 1 point on a share nine times in ten, but another choice of orbitals often changes a share by 10 to 60% of itself, and typically moves a centre by 0.1 eV, or by 0.3 for an early metal's d and 0.7 for a metal's p."}, "notes": ["Our DFT code projects the states on free atoms' orbitals, made orthogonal by Löwdin's method, and our own script averages over energy, so counts and shares are approximate.", "A shell's centre is the mean energy of the middle 80% of its filled states, over all its element's atoms, and its marks are the means around their 10% and 90% points. Its count includes its share of the bonds, so a formally empty shell has one too.", "Energies are from the Fermi level, and states are counted down to −17 eV. A shell may have gaps between its marks, so its centre is a mean and needn't be a level. Weight in a distant band can pull a mark far out, and the centre too.", "Densities of states are of both spins, and are converged to about 5%, except beside narrow peaks and in dips. Those at the Fermi level are averaged over about 0.1 eV, so beside a steep edge they take in its tail.", "The rest of the states lies in shells that aren't named, such as most elements' outer s, or in no orbital, as between the atoms. Most metals' empty p shells aren't projected on, so their neighbours' counts and shares take in part of that weight.", "The d shell of Y is wide enough to take in part of the neighbours' states, so its weight in the filled states and at the Fermi level can be too high.", "These states are calculated without spin–orbit coupling, which would split In 5p."], "values": {"filled_shells": {"Y 4d": {"electrons_per_atom": 2.0, "centre_eV": -0.91, "lower_mark_eV": -2.3, "upper_mark_eV": -0.2}, "In 5s": {"electrons_per_atom": 1.2, "centre_eV": -5.46, "lower_mark_eV": -5.9, "upper_mark_eV": -3.6}, "In 5p": {"electrons_per_atom": 2.6, "centre_eV": -1.59, "lower_mark_eV": -3.1, "upper_mark_eV": -0.3}}, "states_at_the_fermi_level_per_eV_per_atom": 0.62, "mean_states_per_eV_per_atom_in_ranges_from_the_fermi_level": {"−1.5 to 0 eV": 1.12, "−0.3 to 0 eV": 1.74, "0 to 0.3 eV": 0.71, "0 to 1.5 eV": 1.37}, "shares_at_the_fermi_level_percent": {"Y 4d": 87, "In 5p": 6, "the rest": 7}, "states_at_the_fermi_level_per_eV_per_atom_of_its_element": {"Y 4d": 0.61, "In 5s": 0.005, "In 5p": 0.28}}, "structure": {"cell": {"a": 10.022}, "sites": [["Y", "4a", 0, 0, 0], ["Y", "24d", 0, 0.25, 0.25], ["In", "4b", 0.5, 0.5, 0.5]], "relaxed_in": "r²SCAN", "starting_structure": "a calculated one from the Alexandria database"}, "ground_state": {"method": "r²SCAN", "program": "our DFT code", "energy_above_hull_meV_per_atom": 112, "magnetic_order": "none"}, "notes_on_the_results": {"notes": ["Within 1.5 eV of the Fermi level the density of states, per eV and atom and averaged over about 0.1 eV, is highest (2.30) at +0.40 eV. It stays above half of that from +0.23 to +1.13 eV. Within 1.5 eV of the Fermi level it is lowest (0.50) at +0.10 eV."]}, "run_times": {"this_property": ["Our DFT code, r²SCAN single point with density of states (8 atoms, 6×6×6 k-mesh, 12×12×12 k-mesh for the density of states): 30 s on 4 vCPUs (AMD EPYC)."]}}